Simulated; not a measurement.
{"formula": "YRh3Si2", "space_group": "Imma", "property": "optical response and colour of a metal", "method": {"name": "r²SCAN", "program": "dft", "known_error": "In our tests on 21 metals, its reflectance near 633 nm missed the measured one by 4 percentage points in the median, but by 19 to 28 in copper, TiN and AuAl₂, and in an earlier test by 38 in VN."}, "notes": ["The spectrum is that of independent particles, without local fields or spin–orbit coupling. The free electrons' damping isn't calculated, but taken as 0.1 eV. The transitions between bands are smeared by 0.1 eV, and their lifetimes, which would smooth peaks and dips, are left out.", "A reflectance is a flat surface's at normal incidence, and the colour is that of its mirror reflection in daylight. They and ε are means over polarisations. The film is free-standing and has that mean ε, and the sunlight is AM1.5G. The sphere is far smaller than the wavelength, and a value for a range is a mean over photon energy.", "The lowest plasmon is taken as the first energy at which ε₁ rises through zero with an ε₂ under 2, or under 5 if that zero is sharp. The strongest peak of energy loss can lie far higher. Over 8 eV ε₁ often grazes zero, so the plasmon can be many eV wide, and another zero could have counted. Its energy hasn't been tested against measurement."], "caution": "The crystal's structure or ground state is in some doubt; see the notes after the results.", "structure": {"cell": {"a": 7.134, "b": 9.572, "c": 5.522}, "sites": [["Y", "4e", 0, 0.25, 0.7081], ["Rh", "4c", 0.25, 0.25, 0.25], ["Rh", "8f", 0.2849, 0, 0], ["Si", "8h", 0, 0.078, 0.1954]], "relaxed_in": "r²SCAN", "starting_structure": "a calculated one from the Materials Project"}, "values": {"unscreened_plasma_energy_of_free_electrons_eV": 2.72, "least_unscreened_plasma_energy_over_polarisations_eV": 1.89, "polarisation_of_plasmon_and_onset": "along a", "lowest_plasmon_eV": 19.23, "interband_onset_eV": null, "reflectance_percent": {"450 nm": 43, "550 nm": 54, "633 nm": 53, "650 nm": 53}, "permittivity_at_633_nm": {"ε1": 2.6, "ε2": 22}, "interband_ε2": {"0.5 eV": 33, "0.75 eV": 45, "1 eV": 37, "1.25 eV": 27, "1.5 eV": 25, "2 eV": 22, "3 eV": 10, "5 eV": 7.9}, "colour_CIELAB": {"L*": 78, "a*": -3, "b*": 9, "C*": 10}, "sunlight_absorbed_by_an_opaque_piece_percent": 46, "daylight_through_a_10_nm_film_percent": 24, "width_of_hyperbolic_range_eV": 0.0, "absorption_of_a_small_sphere_in_water_um2_per_um3": {"400 to 700 nm": 17, "700 to 1350 nm": 4.9}, "mean_interband_ε2_from_800_to_2500_nm": 34}, "ground_state": {"method": "r²SCAN", "program": "dft", "energy_above_hull_meV_per_atom": 0, "magnetic_order": "none"}, "notes_on_the_results": {"notes": ["The free electrons' plasma energy is 2.72 eV (3.9 along a, 1.9 along b and 1.9 along c). The plasmon is given for light polarised along a, where the crystal conducts best. That polarisation's ε₁ first rises through zero at 1.36 eV, but with an ε₂ of 23 that is too damped to count as a plasmon. The lowest zero that is sharp, or has little loss, is the plasmon at 19.23 eV.", "Up to 8 eV, the mean ε₂ of the transitions between bands has a local peak of 46 at 0.8 eV. For light polarised along a, the ε₂ of the transitions between bands is already over 1 at 0.3 eV, the lowest energy that is looked at, so no onset is given. A clear window, in which it stays under 1 just above the plasmon, is looked for only where the plasmon lies under 5 eV.", "At 633 nm, by axis, ε is −0.77 + 28i along a, −0.42 + 21i along b and 8.9 + 17i along c. Depending on the polarisation, it reflects 59% along a, 55% along b and 46% along c, a contrast of 13 points.", "The absorption of a small sphere of it in water has no strong, clear peak between 0.5 and 5 eV, but rises to 50 μm² per μm³ by 5 eV. The sphere's plasmon needs ε₁ near −3.5 and a small ε₂.", "From 1.76 eV to 4.01 eV, ε₁ is negative for one polarisation and positive for another, and that is the widest of several such stretches. But to count as hyperbolic it has to be larger in size than ε₂ in both, and no such range is 0.05 eV wide. Within that stretch it comes nearest at 2.73 eV, where ε is −3.4 + 13i along a, 2.1 + 8.4i along b and 0.97 + 12i along c.", "The remaining notes are on the crystal's structure and ground state.", "Learned potentials relaxed some other structures of this formula and put them higher, and DFT didn't calculate them, so one may still be lower."]}, "run_times": {"this_property": ["r²SCAN single point with independent-particle optics (12 atoms, 360 k-points, 97 empty bands): 29 min on 4 vCPUs (AMD EPYC)."]}}